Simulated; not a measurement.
{"formula": "TaV3C2As2", "space_group": "P3m1", "property": "electric field gradients and quadrupole couplings", "method": {"name": "r²SCAN", "program": "dft", "known_error": "In our tests on 74 crystals, 83 quadrupole couplings of various elements lay typically 10% from the measured ones, and within 25% four times in five, though small ones can be far off."}, "notes": ["The gradients are for atoms at rest. Vzz is the tensor's principal value of largest size. A coupling is the size of eQVzz/h, for the isotope's tabulated quadrupole moment Q (Stone, IAEA, INDC(NDS)-0833, 2021). A site's number counts its element's sites in the structure's order.", "Spin–orbit coupling is left out, which can move the gradients at and beside Ta. In our tests it moved some heavy elements' by next to nothing, and Bi's in Bi₂Se₃ by over half."], "structure": {"cell": {"a": 3.177, "c": 11.356}, "sites": [["Ta", "1a", 0, 0, 0], ["V", "1a", 0, 0, 0.3216], ["V", "1b", "1/3", "2/3", 0.4982], ["V", "1b", "1/3", "2/3", 0.808], ["C", "1c", "2/3", "1/3", 0.41], ["C", "1c", "2/3", "1/3", 0.8959], ["As", "1a", 0, 0, 0.6532], ["As", "1b", "1/3", "2/3", 0.1683]], "relaxed_in": "r²SCAN", "starting_structure": "a calculated one from the Open Quantum Materials Database"}, "values": {"sites": {"Ta": {"Vzz_1e21_V_per_m2": 5.25, "asymmetry": 0.0, "isotope": "181Ta", "quadrupole_coupling_size_MHz": 402, "highest_NQR_line_MHz": 86.2}, "V1": {"Vzz_1e21_V_per_m2": 1.61, "asymmetry": 0.0, "isotope": "51V", "quadrupole_coupling_size_MHz": 2.02, "highest_NQR_line_MHz": 0.434}, "V2": {"Vzz_1e21_V_per_m2": 1.45, "asymmetry": 0.0, "isotope": "51V", "quadrupole_coupling_size_MHz": 1.83, "highest_NQR_line_MHz": 0.391}, "V3": {"Vzz_1e21_V_per_m2": 0.65, "asymmetry": 0.0, "isotope": "51V", "quadrupole_coupling_size_MHz": 0.823, "highest_NQR_line_MHz": 0.176}, "C1": {"Vzz_1e21_V_per_m2": 0.36, "asymmetry": 0.0}, "C2": {"Vzz_1e21_V_per_m2": 0.34, "asymmetry": 0.0}, "As1": {"Vzz_1e21_V_per_m2": -9.35, "asymmetry": 0.0, "Vzz_axis": "along c", "isotope": "75As", "quadrupole_coupling_size_MHz": 70.3, "highest_NQR_line_MHz": 35.2}, "As2": {"Vzz_1e21_V_per_m2": -4.86, "asymmetry": 0.0, "Vzz_axis": "along c", "isotope": "75As", "quadrupole_coupling_size_MHz": 36.6, "highest_NQR_line_MHz": 18.3}}}, "ground_state": {"method": "r²SCAN", "program": "dft", "energy_above_hull_meV_per_atom": 35, "magnetic_order": "none"}, "notes_on_the_results": {"notes": ["By Löwdin's projections, As1's p orbital along the axis of Vzz holds 1.33 electrons, and the two across it 1.19 each on average; As2's p orbital along the axis of Vzz holds 1.30 electrons, and the two across it 1.21 each on average. These counts move charge from anions to cations, so they compare only between sites with like neighbours, and to about 0.03 electron. In our tests an imbalance of under 0.2 electron followed the gradient poorly.", "At Ta, V1, V2, V3, C1 and C2, a coarser mesh of k-points may change the gradient by up to a quarter, or by 0.04 × 10²¹ V/m² where it is small."]}, "run_times": {"this_property": ["r²SCAN single point with electric field gradients, 2 runs (8 atoms): 24 s (2,178 k-points) and 34 s (5,408 k-points) on 16 vCPUs (AMD EPYC).", "r²SCAN single point (8 atoms, 1,215 k-points): 38 s on 4 vCPUs (AMD EPYC).", "Together these used 18 vCPU-minutes."]}}